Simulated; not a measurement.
{"formula": "NbNi2TeSe2", "space_group": "P2_1/m", "property": "orbital make-up of the electronic states", "method": {"name": "r²SCAN+rVV10, with Löwdin's projections of the states", "program": "our DFT code", "known_error": "In our tests on 61 crystals, our DFT code and VASP agreed within 0.05 eV on a centre and 1 point on a share nine times in ten, but another choice of orbitals often changes a share by 10 to 60% of itself, and typically moves a centre by 0.1 eV, or by 0.3 for an early metal's d and 0.7 for a metal's p."}, "notes": ["Our DFT code projects the states on free atoms' orbitals, made orthogonal by Löwdin's method, and our own script averages over energy, so counts and shares are approximate.", "A shell's centre is the mean energy of the middle 80% of its filled states, over all its element's atoms, and its marks are the means around their 10% and 90% points. Its count includes its share of the bonds, so a formally empty shell has one too.", "Energies are from the Fermi level, and states are counted down to −12 eV, or −17 for Nb 4d, Te 5s, Te 5p and Se 4p. A shell may have gaps between its marks, so its centre is a mean and needn't be a level. Weight in a distant band can pull a mark far out, and the centre too.", "Densities of states are of both spins, and are converged to about 5%, except beside narrow peaks and in dips. Those at the Fermi level are averaged over about 0.1 eV, so beside a steep edge they take in its tail.", "The rest of the states lies in shells that aren't named, such as most elements' outer s, or in no orbital, as between the atoms. Most metals' empty p shells aren't projected on, so their neighbours' counts and shares take in part of that weight.", "These states are calculated without spin–orbit coupling, which would split Se 4p and Te 5p."], "caution": "The crystal's structure or ground state is in some doubt; see the notes after the results.", "structure": {"cell": {"a": 7.257, "b": 3.524, "c": 10.061, "beta": 106.88}, "sites": [["Ni", "2e", 0.051, 0.25, 0.4328], ["Ni", "2e", 0.5924, 0.25, 0.0914], ["Nb", "2e", 0.2237, 0.25, 0.6963], ["Te", "2e", 0.6049, 0.25, 0.8379], ["Se", "2e", 0.7255, 0.25, 0.4949], ["Se", "2e", 0.9332, 0.25, 0.1823]], "relaxed_in": "r²SCAN+rVV10", "starting_structure": "a calculated one from the Open Quantum Materials Database"}, "values": {"filled_shells": {"Ni 3d": {"electrons_per_atom": 8.9, "centre_eV": -1.9, "lower_mark_eV": -3.9, "upper_mark_eV": -0.6}, "Nb 4d": {"electrons_per_atom": 4.2, "centre_eV": -3.07, "lower_mark_eV": null, "upper_mark_eV": -0.6}, "Te 5s": {"electrons_per_atom": 1.8, "centre_eV": -11.62, "lower_mark_eV": -12.4, "upper_mark_eV": -6.9}, "Te 5p": {"electrons_per_atom": 4.2, "centre_eV": -3.4, "lower_mark_eV": -5.5, "upper_mark_eV": -0.8}, "Se 4p": {"electrons_per_atom": 4.4, "centre_eV": -3.86, "lower_mark_eV": -5.8, "upper_mark_eV": -1.1}}, "states_at_the_fermi_level_per_eV_per_atom": 0.37, "mean_states_per_eV_per_atom_in_ranges_from_the_fermi_level": {"−1.5 to 0 eV": 1.12, "−0.3 to 0 eV": 0.69, "0 to 0.3 eV": 0.33, "0 to 1.5 eV": 0.41}, "shares_at_the_fermi_level_percent": {"Ni 3d": 46, "Nb 4d": 18, "Te 5p": 17, "Se 4p": 16, "the rest": 4}, "states_at_the_fermi_level_per_eV_per_atom_of_its_element": {"Ni 3d": 0.51, "Nb 4d": 0.39, "Te 5s": 0.009, "Te 5p": 0.37, "Se 4p": 0.17}}, "ground_state": {"method": "r²SCAN+rVV10", "program": "our DFT code", "energy_above_hull_meV_per_atom": 39, "magnetic_order": "none"}, "notes_on_the_results": {"notes": ["Part of Nb 4d lies far down, among the s bands, which pull its lower mark down to −7.7 eV, so that isn't given as a value.", "Within 1.5 eV of the Fermi level the density of states, per eV and atom and averaged over about 0.1 eV, is highest (1.60) at −1.20 eV. It stays above half of that from −2.68 to −0.18 eV, which reaches beyond those 1.5 eV. Within 1.5 eV of the Fermi level it is lowest (0.11) at +0.70 eV.", "The remaining notes are on the crystal's structure and ground state.", "Another structure of this formula, one from OQMD in space group P2_1/m too but with its atoms arranged differently, lies 14 meV per atom below the crystal."]}, "run_times": {"this_property": ["Our DFT code, r²SCAN+rVV10 single point with density of states (12 atoms, 200 k-points, 1,330-point k-mesh for the density of states): 96 s on 16 vCPUs (Intel Xeon)."]}}